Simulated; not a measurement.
{"material": "amorphous SiO₂/largely crystalline HfO₂ with an oxide layer of 50% Gd and 50% P", "family": "dipole layers between amorphous silica and largely crystalline hafnia", "design": {"dopant": "P", "codopant": "Gd", "share": 50}, "added_cations_1e14_per_cm2": {"Gd": 3.63, "P": 3.63}, "method": "Learned potentials made this structure. NEP89 quenched the two films, and PET-MAD relaxed them, and then, with every mass set to 25 u, melted the middle of the stack at 5000 K, held it at 3200 K for 4.5 ps, cooled it to 1400 K in 9 ps and then to 100 K, and relaxed it. r²SCAN in VASP at 420 eV (PAW, Γ point, dipole correction) then relaxed it for up to 12 steps, towards 0.12 eV/Å. Atoms tagged 0 stayed where the potentials put them, and those tagged 2 moved as one body. A threshold shift is the vacuum step of a blank, which is the same stack with a layer of HfO₂, less this stack's. The learned potential is poor for open 4f shells, so it melted Y in place of Gd, and only the DFT relaxation tells the two apart. There Gd is trivalent, with its 4f electrons held in the core, so their levels are left out of the gap. In trials with P alone, no chain of bonds joined the silica to the hafnia in 3 of 16 cells. The shift of such a cell is that of two separate faces with the oxide between them, and not of a bonded gate stack. Our DFT code has no PAW file of Eu, Gd or Yb with 4f in the core, so VASP calculated these cells. The undoped ones are our DFT code's.", "check_against_measurements": "This method missed its check: for six elements, differences between mean shifts were 0.32 V off, where 0.25 was allowed and predicting no change gives 0.44. That supports a large change's direction, and not its size. The other quantities are unchecked. Measured with Gd alone, in other stacks: about −0.35 V from a cap of unknown dose, though +0.11 V without the gate's silicon overlayer (Caraveo-Frescas et al., Applied Physics Letters, 2012). No measured shift was compared for P.", "limits": "There is no silicon channel, gate metal or fixed charge, and the layer was put at the interface by hand. The potentials have no explicit long-range electrostatics. PET-MAD's energies favour large dipoles more than r²SCAN's do, so it probably exaggerates differences between layers. The slab's free faces can set its gap. The melt's height is fixed by an assumed volume for each oxide, which the added thickness mostly repeats.", "note": "This is one small glass. Its step scatters from glass to glass by 0.6 to 1.2 V, depending on the layer, so only the mean of many is a prediction. A state's shares are of its weight inside VASP's PAW spheres, and another division would give other shares.", "zero_of_the_shifts": "The blank only adds HfO₂ to HfO₂, which should shift nothing, yet its vacuum step lies 0.26 ± 0.05 V from that of the stack with no layer, for an unknown cause. So the zero of these shifts is unsure by about that much, and those from the blank were mostly more negative than the measured ones.", "threshold_shift_of_all_cells_V": {"mean": -0.364, "standard_error": 0.089, "cells": 127, "mean_from_the_stack_with_no_layer": -0.092}, "r2SCAN": {"vacuum_step_hafnia_less_silica_eV": -1.794, "slab_gap_eV": 4.274, "highest_filled_state_shares": {"Si": 0.02, "O": 0.93, "Hf": 0.0, "P": 0.0, "Gd": 0.05}, "lowest_empty_state_shares": {"Si": 0.0, "O": 0.14, "Hf": 0.86, "P": 0.0, "Gd": 0.0}, "threshold_shift_V": -0.288, "largest_force_left_eV_per_angstrom": 0.312, "dopants": {"Gd": {"effective_coordination_number": 5.12, "oxygen_bond_angstrom": 2.271, "share_of_its_oxygens_on_Si": 0.32, "share_of_its_oxygens_on_Hf": 0.36}, "P": {"effective_coordination_number": 3.93, "oxygen_bond_angstrom": 1.534, "share_of_its_oxygens_on_Si": 0.19, "share_of_its_oxygens_on_Hf": 0.31}}, "Si_O_Si_bridges": 44, "oxygens_on_one_Si": 8, "O_O_bonds": 0}, "structure_from_the_learned_potentials": {"cell_angstrom": [10.5, 10.5, 30.0], "elements": "Si Si Si O O Si O Si O O O O O Si O Si O Si O O O Si O O Si O O O O O Si Si Si O Si Si O Si O O O O Si O Si O O O O O Si Si O O O Si Si O O O Si O O Si O O O O O O O O Hf O O O Hf O O O O O O O O O O O Hf Hf O O O O Hf O Hf Hf Hf Hf Hf O O O O Hf O Hf O Hf Hf O O O O Hf O O Hf O Hf Hf Hf O O Hf Hf O Hf Hf O O O O Hf O O O O O O O O O O O O O P O Gd Gd O P P P Gd O Gd O O O O O O O O O", "tags": "100000100111101010100010000011111100110000011010001111111110111101101000122212212212222111111221112121211212122211211122211221112212212111221221111111111111111111111111", "positions_angstrom": [[4.248, 6.384, 12.07], [4.351, 6.326, 8.875], [2.448, 8.462, 8.027], [2.838, 4.144, 6.186], [7.627, 9.33, 5.329], [5.653, 1.527, 7.776], [5.055, 0.833, 9.109], [7.677, 0.293, 6.023], [6.146, 0.677, 6.457], [1.422, 3.317, 10.375], [8.833, 6.114, 12.339], [4.088, 6.195, 10.48], [3.478, 7.713, 12.524], [7.079, 5.138, 6.129], [7.619, 8.378, 11.768], [1.261, 4.443, 6.436], [3.3, 2.669, 11.981], [0.442, 7.311, 6.377], [4.191, 9.729, 11.033], [1.574, 8.473, 6.643], [0.241, 3.421, 5.635], [9.214, 2.897, 5.952], [7.243, 3.462, 11.002], [8.537, 1.519, 5.292], [8.112, 7.9, 5.959], [5.745, 7.101, 8.717], [7.882, 7.853, 7.58], [10.353, 6.924, 7.828], [9.521, 4.116, 9.826], [0.94, 1.587, 12.315], [0.324, 7.275, 9.389], [6.68, 7.957, 12.999], [8.616, 7.199, 11.215], [0.885, 5.921, 10.086], [7.291, 6.694, 8.569], [4.309, 4.074, 6.865], [5.56, 9.082, 13.234], [9.921, 2.858, 16.253], [3.362, 9.729, 8.374], [4.557, 2.524, 7.177], [8.149, 4.062, 5.567], [8.451, 0.153, 7.441], [8.473, 1.536, 8.309], [9.804, 7.957, 10.428], [3.785, 0.053, 9.703], [7.405, 5.312, 7.721], [1.475, 8.389, 9.303], [3.285, 7.091, 7.941], [7.002, 2.208, 8.379], [9.685, 7.836, 5.524], [4.048, 9.248, 12.588], [8.712, 3.003, 10.679], [7.866, 6.429, 10.002], [3.679, 5.125, 12.896], [7.596, 7.763, 14.33], [0.176, 2.762, 13.173], [2.03, 2.063, 11.17], [8.95, 1.57, 9.883], [1.374, 3.879, 13.395], [4.376, 4.826, 8.3], [2.985, 3.709, 13.172], [5.855, 6.524, 12.586], [9.38, 3.119, 12.245], [0.57, 4.415, 9.585], [0.984, 4.418, 8.056], [2.508, 0.957, 10.127], [3.195, 10.112, 13.602], [9.368, 2.627, 7.549], [8.739, 2.013, 16.934], [7.318, 6.586, 5.394], [1.026, 5.926, 5.799], [5.529, 4.662, 5.939], [1.688, 9.734, 20.677], [3.864, 6.446, 22.885], [6.351, 1.2, 24.644], [3.864, 9.946, 22.887], [6.464, 3.08, 20.524], [6.394, 6.447, 22.687], [1.147, 6.442, 22.708], [6.213, 8.668, 18.648], [6.35, 4.698, 24.642], [3.552, 1.192, 24.705], [10.098, 2.853, 19.293], [8.791, 8.194, 24.708], [1.106, 4.693, 24.664], [6.351, 8.203, 24.637], [9.121, 2.939, 22.893], [8.079, 6.64, 19.45], [6.43, 10.076, 20.343], [4.068, 8.053, 18.661], [7.477, 3.57, 18.784], [10.409, 4.659, 21.108], [7.682, 4.682, 20.997], [6.393, 9.953, 22.683], [2.403, 6.444, 24.288], [3.404, 9.913, 19.27], [1.252, 6.496, 20.503], [9.059, 4.679, 19.473], [10.238, 1.191, 23.188], [9.297, 0.946, 19.399], [7.644, 9.944, 24.272], [0.049, 8.067, 17.759], [1.148, 9.944, 22.707], [5.145, 6.259, 18.994], [4.918, 3.132, 18.987], [2.403, 2.942, 24.288], [5.261, 1.307, 15.38], [10.236, 4.691, 23.19], [5.539, 8.233, 21.022], [7.644, 6.444, 24.275], [2.403, 9.944, 24.288], [9.12, 9.942, 22.891], [2.411, 4.689, 20.597], [9.236, 10.047, 17.487], [6.396, 2.942, 22.685], [1.13, 2.91, 20.656], [5.112, 4.734, 20.993], [7.7, 1.428, 20.477], [7.644, 2.941, 24.274], [3.551, 8.194, 24.704], [4.982, 4.696, 23.168], [3.756, 4.821, 19.148], [6.41, 6.368, 20.602], [1.148, 2.938, 22.706], [3.866, 2.945, 22.889], [8.097, 8.25, 18.268], [3.915, 1.323, 19.371], [2.635, 6.444, 18.466], [4.981, 8.197, 23.166], [4.984, 1.196, 23.168], [2.276, 2.784, 18.892], [1.107, 8.195, 24.665], [8.79, 4.691, 24.706], [0.127, 5.853, 18.932], [10.237, 8.194, 23.19], [0.218, 8.221, 21.027], [2.453, 1.24, 20.82], [10.447, 1.071, 21.044], [1.108, 1.195, 24.665], [8.794, 1.19, 24.706], [10.029, 2.539, 14.644], [9.121, 6.443, 22.896], [3.55, 4.695, 24.703], [5.167, 1.248, 21.03], [3.57, 3.012, 14.546], [3.284, 1.634, 17.135], [3.827, 8.557, 16.827], [7.878, 7.146, 16.645], [2.245, 2.754, 17.318], [0.932, 2.226, 16.753], [0.817, 6.079, 16.894], [3.376, 10.293, 15.703], [2.585, 4.202, 17.002], [5.11, 2.766, 14.872], [0.228, 9.565, 17.517], [8.378, 6.702, 15.237], [6.573, 2.25, 17.281], [5.798, 0.688, 18.664], [7.393, 4.551, 12.832], [5.911, 3.078, 13.638], [5.484, 3.664, 16.051], [9.887, 6.868, 15.242], [1.171, 9.936, 16.42], [10.0, 4.374, 16.755], [2.69, 7.958, 20.501], [8.328, 9.604, 19.861], [7.864, 5.328, 14.888], [0.657, 10.262, 18.891]]}, "structure_after_r2SCAN": {"cell_angstrom": [10.5, 10.5, 30.0], "elements": "Si Si Si O O Si O Si O O O O O Si O Si O Si O O O Si O O Si O O O O O Si Si Si O Si Si O Si O O O O Si O Si O O O O O Si Si O O O Si Si O O O Si O O Si O O O O O O O O Hf O O O Hf O O O O O O O O O O O Hf Hf O O O O Hf O Hf Hf Hf Hf Hf O O O O Hf O Hf O Hf Hf O O O O Hf O O Hf O Hf Hf Hf O O Hf Hf O Hf Hf O O O O Hf O O O O O O O O O O O O O P O Gd Gd O P P P Gd O Gd O O O O O O O O O", "tags": "100000100111101010100010000011111100110000011010001111111110111101101000122212212212222111111221112121211212122211211122211221112212212111221221111111111111111111111111", "positions_angstrom": [[4.16, 6.433, 12.059], [4.351, 6.326, 8.875], [2.448, 8.462, 8.027], [2.838, 4.144, 6.186], [7.627, 9.33, 5.329], [5.653, 1.527, 7.776], [5.038, 0.853, 9.11], [7.677, 0.293, 6.023], [6.146, 0.677, 6.457], [1.337, 3.279, 10.368], [8.82, 6.206, 12.352], [4.036, 6.218, 10.472], [3.408, 7.772, 12.515], [7.079, 5.138, 6.129], [7.56, 8.423, 11.742], [1.261, 4.443, 6.436], [3.216, 2.714, 11.983], [0.442, 7.311, 6.377], [4.216, 9.728, 11.009], [1.574, 8.473, 6.643], [0.241, 3.421, 5.635], [9.214, 2.897, 5.952], [7.195, 3.44, 10.97], [8.537, 1.519, 5.292], [8.112, 7.9, 5.959], [5.745, 7.101, 8.717], [7.882, 7.853, 7.58], [10.353, 6.924, 7.828], [9.469, 4.117, 9.809], [0.874, 1.594, 12.346], [0.313, 7.276, 9.392], [6.613, 8.002, 12.968], [8.595, 7.266, 11.206], [0.83, 5.909, 10.104], [7.291, 6.694, 8.569], [4.309, 4.074, 6.865], [5.498, 9.121, 13.247], [9.912, 2.966, 16.252], [3.362, 9.729, 8.374], [4.557, 2.524, 7.177], [8.149, 4.062, 5.567], [8.451, 0.153, 7.441], [8.473, 1.536, 8.309], [9.786, 7.996, 10.402], [3.774, 0.062, 9.699], [7.405, 5.312, 7.721], [1.489, 8.365, 9.314], [3.285, 7.091, 7.941], [7.002, 2.208, 8.379], [9.685, 7.836, 5.524], [4.002, 9.3, 12.564], [8.671, 2.994, 10.663], [7.857, 6.448, 10.013], [3.56, 5.19, 12.892], [7.517, 7.773, 14.297], [0.09, 2.771, 13.185], [1.964, 2.05, 11.187], [8.947, 1.56, 9.885], [1.277, 3.901, 13.411], [4.376, 4.826, 8.3], [2.89, 3.76, 13.161], [5.773, 6.579, 12.549], [9.324, 3.137, 12.234], [0.522, 4.407, 9.574], [0.984, 4.418, 8.056], [2.49, 0.936, 10.174], [3.147, 10.211, 13.531], [9.368, 2.627, 7.549], [8.83, 2.084, 17.105], [7.318, 6.586, 5.394], [1.026, 5.926, 5.799], [5.529, 4.662, 5.939], [1.574, 9.95, 20.516], [3.813, 6.656, 22.735], [6.3, 1.41, 24.494], [3.813, 10.155, 22.737], [6.422, 3.331, 20.404], [6.342, 6.656, 22.537], [1.095, 6.652, 22.558], [6.2, 8.812, 18.557], [6.299, 4.907, 24.492], [3.5, 1.402, 24.555], [10.048, 3.101, 19.2], [8.74, 8.404, 24.558], [1.054, 4.902, 24.514], [6.3, 8.412, 24.487], [9.069, 3.149, 22.743], [8.07, 6.872, 19.4], [6.398, 10.284, 20.166], [4.004, 8.23, 18.622], [7.387, 3.92, 18.652], [10.362, 4.891, 20.985], [7.63, 4.898, 20.906], [6.342, 10.163, 22.533], [2.352, 6.653, 24.138], [3.247, 10.111, 19.104], [1.215, 6.697, 20.356], [9.012, 4.917, 19.372], [10.187, 1.401, 23.038], [9.27, 1.183, 19.158], [7.593, 10.154, 24.122], [0.172, 8.227, 17.681], [1.096, 10.154, 22.557], [5.105, 6.444, 18.888], [4.887, 3.289, 18.903], [2.351, 3.151, 24.138], [5.252, 1.43, 15.318], [10.184, 4.9, 23.04], [5.457, 8.447, 20.876], [7.592, 6.654, 24.125], [2.351, 10.153, 24.138], [9.069, 10.152, 22.741], [2.357, 4.873, 20.504], [9.192, 10.059, 17.218], [6.344, 3.152, 22.535], [1.072, 3.118, 20.528], [5.057, 4.951, 20.862], [7.593, 1.677, 20.116], [7.592, 3.15, 24.124], [3.5, 8.403, 24.554], [4.931, 4.905, 23.018], [3.729, 5.001, 19.088], [6.375, 6.595, 20.462], [1.097, 3.147, 22.556], [3.815, 3.154, 22.739], [8.068, 8.422, 18.152], [3.838, 1.486, 19.28], [2.598, 6.612, 18.474], [4.93, 8.407, 23.016], [4.932, 1.405, 23.018], [2.245, 2.996, 18.791], [1.056, 8.404, 24.515], [8.738, 4.9, 24.556], [0.084, 6.026, 18.794], [10.185, 8.403, 23.04], [0.152, 8.419, 20.875], [2.377, 1.432, 20.71], [10.369, 1.284, 20.877], [1.056, 1.405, 24.515], [8.742, 1.4, 24.556], [9.908, 2.563, 14.656], [9.07, 6.653, 22.746], [3.499, 4.905, 24.553], [5.131, 1.431, 20.893], [3.49, 3.066, 14.532], [3.29, 1.836, 17.061], [3.779, 8.65, 16.776], [7.865, 7.211, 16.609], [2.258, 2.951, 17.226], [0.958, 2.404, 16.662], [0.83, 6.229, 16.749], [3.367, 10.426, 15.649], [2.587, 4.391, 16.893], [5.046, 2.876, 14.811], [0.204, 9.706, 17.336], [8.324, 6.737, 15.2], [6.528, 2.433, 17.247], [5.64, 0.779, 18.503], [7.33, 4.625, 12.759], [5.79, 3.188, 13.553], [5.413, 3.797, 15.968], [9.822, 6.955, 15.168], [1.134, 10.112, 16.243], [9.958, 4.503, 16.662], [2.618, 8.194, 20.411], [8.291, 9.858, 19.655], [7.82, 5.359, 14.878], [0.558, 10.498, 18.688]]}, "run_times": ["melt and quench of 2 cells with the learned potential PET-MAD, 64 runs (168 atoms): 2,026 to 5,715 s each on 4 vCPUs (AMD EPYC, Intel Xeon).", "r²SCAN relaxation in VASP, 127 runs (168 atoms): 1,042 to 12,945 s each on 16 vCPUs (AMD EPYC, Intel Xeon).", "HSE06 single point in VASP, 4 runs (168 atoms): 2,112 to 3,821 s each on 16 vCPUs (AMD EPYC)."]}